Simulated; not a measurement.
{"formula": "Rb6Br2Cl3F", "space_group": "C2/m", "property": "orbital make-up of the electronic states", "method": {"name": "r²SCAN+rVV10, with Löwdin's projections of the states", "program": "our DFT code", "known_error": "In our tests on 61 crystals, our DFT code and VASP agreed within 0.05 eV on a centre and 1 point on a share nine times in ten, but another choice of orbitals often changes a share by 10 to 60% of itself, and typically moves a centre by 0.1 eV, or by 0.3 for an early metal's d and 0.7 for a metal's p."}, "notes": ["Our DFT code projects the states on free atoms' orbitals, made orthogonal by Löwdin's method, and our own script averages over energy, so counts and shares are approximate.", "A shell's centre is the mean energy of the middle 80% of its filled states, over all its element's atoms, and its marks are the means around their 10% and 90% points. Its count includes its share of the bonds, so a formally empty shell has one too.", "What a shell has below the lowest energy that is counted, as in the 2s bands of N, O and F, is left out, so its count can be short.", "Energies are from the valence-band top, and states are counted down to −12 eV, or −17 for Rb 4p. A shell may have gaps between its marks, so its centre is a mean and needn't be a level. Weight in a distant band can pull a mark far out, and the centre too.", "The shares of the highest filled and the lowest empty state are means over any states that are degenerate with them. Those within 0.3 eV can differ, since a flatter band nearby can outweigh that state.", "These states are calculated without spin–orbit coupling, which would split Br 4p and Rb 4p.", "The remaining notes are on the crystal's structure and ground state.", "The gap of a halide in r²SCAN+rVV10 is typically 25 to 35% too narrow, by our tests."], "caution": "Some of these results are doubtful; see the notes after them.", "structure": {"cell": {"a": 20.017, "b": 4.598, "c": 9.263, "beta": 103.3}, "sites": [["Rb", "4i", 0.1532, 0, 0.5687], ["Rb", "4i", 0.1641, 0, 0.0943], ["Rb", "4i", 0.4953, 0, 0.7212], ["Br", "4i", 0.3358, 0, 0.1683], ["Cl", "2a", 0, 0, 0], ["Cl", "4i", 0.3291, 0, 0.6593], ["F", "2c", 0, 0, 0.5]], "relaxed_in": "r²SCAN+rVV10", "starting_structure": "a calculated one from the Alexandria database"}, "values": {"filled_shells": {"Rb 4p": {"electrons_per_atom": 6.0, "centre_eV": -8.57, "lower_mark_eV": -8.9, "upper_mark_eV": -8.3}, "Br 4p": {"electrons_per_atom": 5.8, "centre_eV": -0.32, "lower_mark_eV": -0.8, "upper_mark_eV": -0.1}, "Cl 3p": {"electrons_per_atom": 5.8, "centre_eV": -0.66, "lower_mark_eV": -1.0, "upper_mark_eV": -0.3}, "F 2p": {"electrons_per_atom": 5.8, "centre_eV": -0.92, "lower_mark_eV": -1.0, "upper_mark_eV": -0.8}}, "shares_within_0.3_eV_of_the_valence_band_top_percent": {"Br 4p": 80, "Cl 3p": 17, "the rest": 3}, "shares_within_0.3_eV_of_the_conduction_band_bottom_percent": {"Cl 3p": 1, "Br 4p": 1, "the rest": 98}, "shares_of_the_highest_filled_state_percent": {"Br 4p": 86, "Cl 3p": 12, "the rest": 1}, "shares_of_the_lowest_empty_state_percent": {"the rest": 100}}, "ground_state": {"method": "r²SCAN+rVV10", "program": "our DFT code", "energy_above_hull_meV_per_atom": 48, "magnetic_order": "none"}, "notes_on_the_results": {"notes": ["The highest energy at which Rb 4p holds most of the states is −8.27 eV, and the next band begins 7.05 eV above that.", "The rest of the states lies in shells that aren't named, such as most elements' outer s, or in no orbital, as between the atoms. At the conduction-band bottom it is so large that the named shells are a poor description. Most metals' empty p shells aren't projected on, so their neighbours' counts and shares take in part of that weight."]}, "run_times": {"this_property": ["Our DFT code, r²SCAN+rVV10 single point with density of states (12 atoms, 108 k-points, 1,014-point k-mesh for the density of states): 82 s on 16 vCPUs (Intel Xeon)."]}}